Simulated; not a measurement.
{"material": "amorphous Ta₅₃Ti₄₇ oxide", "family": "amorphous high-κ oxides", "design": {"base": "Ta", "second": "Ti", "second_percent": 47, "third": null, "third_percent": 0, "fourth": null, "fourth_percent": 0, "nitrogen": 0}, "nominal_atomic_percent": {"O": 69.37, "Ta": 16.23, "Ti": 14.4}, "method": "One cell of this glass, which learned potentials quenched from the melt and DFT then relaxed. One cell's values scatter about the glass's. Springs kept the hot anions from pairing. So fast a quench leaves more disorder than a real glass has, and the composition may really crystallise or unmix. VASP then calculated the cells in r²SCAN+rVV10 at one k-point, without spin. A cell counts as relaxed if no force is over 0.15 eV/Å. A learned potential proposes how the ions follow a strain or a field, and directions in which it slides are pinned. That can leave one cell's modulus a fifth too high. The moduli are Voigt's averages, an upper bound. Neighbours are counted within 1.32 times the cation's usual distance to its three nearest anions, and their means are over the cations. The mean bond length averages each kind of bond's median. The formation energy is from the elements' crystals and molecules, whose runs had their own cutoff and k-meshes, with no correction. The electrons' responses are plain r²SCAN's. The spectrum is of independent electrons on a finer mesh, with the empty bands raised by HSE06's shift. Tauc's line is fitted where α is 30,000 to 200,000 per cm, and no gap is given where it ends well below the cells' lowest transitions. The index is at 633 nm, from ε∞ in a finite field, with that spectrum's dispersion.", "check_against_measurements": {"summary": "Against measurements on dense films and bulk glasses of oxides and oxynitrides, this method's mean error, and its root-mean-square error in a change, were: density 1% low and 5% (45 cases); Young's modulus 18% low and 21% (29 cases); index 1% high and 3% (34 cases); dielectric constant κ 3% low and 37% (76 cases); Tauc gap 13% low and 23% (31 cases, and 1 with no value). Over amorphous materials of all sorts, they were 1% high and 2% for 50 bond lengths, and 1% high and 13% for 53 coordination numbers. No formation energy or thermal conductivity was compared.", "properties": {"density": {"bar": "met", "least_change_taken_as_resolved": "12%"}, "Young's modulus": {"bar": "missed, with an error in a change of 21% (23% among films), against a bar of 11% and 64% for predicting no change", "least_change_taken_as_resolved": "26%"}, "refractive index": {"bar": "missed, with an error in a change of 4.1% among films, against a bar of 3.5% and 19% for predicting no change", "least_change_taken_as_resolved": "7%"}, "dielectric constant κ": {"bar": "missed, with an error in a change of 37% (45% among films), against a bar of 15% and 90% for predicting no change", "least_change_taken_as_resolved": "57%"}, "Tauc gap": {"bar": "missed, with an error in a change of 23%, against a bar of 9% and 39% for predicting no change", "least_change_taken_as_resolved": "26%"}, "mean bond length": {"bar": "missed, with an error in a change of 2.7% among films, against a bar of 2% and 22% for predicting no change", "least_change_taken_as_resolved": "4%"}, "mean coordination number": {"bar": "missed, with an error in a change of 13% (15% among films), against a bar of 10% and 69% for predicting no change", "least_change_taken_as_resolved": "17%"}}}, "atoms_in_the_cell": {"O": 68, "Ta": 16, "Ti": 14}, "density_g_per_cm3": 5.936, "youngs_modulus_gpa": 89.04, "mean_coordination": 5.433, "mean_bond_length_angstrom": 1.932, "formation_energy_ev_per_atom": -3.144, "static_dielectric_constant": 20.398, "refractive_index": 2.18, "tauc_gap_ev": 4.496, "bulk_modulus_gpa": 59.084, "shear_modulus_gpa": 35.649, "electronic_dielectric_constant": 4.531, "hse06_gap_between_levels_at_gamma_ev": 4.592, "failures": [], "structure_from_the_learned_potential": {"cubic_cell_side_angstrom": 10.952, "positions_angstrom": {"O": [[7.21, 9.571, 0.055], [5.067, 6.087, 10.919], [10.629, 1.461, 4.46], [10.305, 2.533, 6.849], [4.008, 4.528, 6.301], [6.022, 3.685, 8.178], [4.908, 8.406, 1.196], [4.29, 3.543, 1.429], [9.801, 5.73, 9.976], [8.204, 1.895, 4.521], [0.855, 6.702, 3.569], [10.094, 8.336, 2.176], [4.223, 0.922, 5.687], [1.56, 5.166, 6.295], [4.069, 2.301, 10.186], [7.463, 7.048, 1.197], [5.188, 6.006, 2.672], [9.971, 8.242, 8.545], [1.93, 7.869, 6.758], [5.329, 6.545, 7.05], [2.79, 8.09, 2.537], [1.377, 9.752, 1.429], [5.241, 0.73, 8.477], [2.507, 10.498, 7.678], [3.597, 10.794, 10.666], [1.474, 0.969, 9.786], [8.051, 1.197, 1.896], [5.645, 3.07, 5.501], [3.693, 6.801, 4.876], [9.128, 6.178, 3.436], [0.73, 9.454, 4.489], [4.621, 1.834, 3.139], [7.562, 7.633, 4.431], [9.524, 5.518, 7.329], [5.916, 1.181, 0.493], [2.421, 0.434, 3.804], [7.968, 7.46, 7.013], [10.209, 4.853, 5.088], [9.558, 3.631, 2.685], [5.89, 9.417, 6.566], [9.736, 0.275, 10.865], [6.188, 0.274, 4.258], [10.873, 5.529, 1.314], [8.358, 10.188, 5.609], [6.513, 3.825, 10.882], [2.041, 2.61, 5.133], [0.59, 4.305, 8.67], [2.124, 5.136, 10.81], [2.955, 2.324, 7.813], [6.631, 3.623, 2.762], [7.717, 9.727, 8.249], [7.815, 9.499, 2.815], [5.239, 8.979, 3.862], [2.713, 7.971, 10.599], [7.838, 1.316, 6.999], [5.255, 8.423, 9.27], [2.167, 1.691, 1.436], [1.28, 3.762, 3.078], [10.008, 7.818, 5.783], [7.593, 1.463, 9.634], [7.371, 5.1, 5.778], [3.266, 9.567, 5.227], [7.303, 7.046, 9.382], [3.221, 6.114, 8.47], [10.851, 1.156, 2.147], [4.08, 10.687, 2.12], [10.816, 2.907, 0.026], [10.516, 10.574, 6.811]], "Ta": [[1.348, 1.815, 3.356], [4.11, 1.548, 1.192], [0.302, 4.675, 10.583], [10.884, 5.074, 3.126], [3.164, 9.33, 0.892], [5.967, 2.518, 9.723], [0.84, 8.512, 2.938], [3.164, 0.732, 8.917], [8.798, 6.341, 5.397], [3.027, 6.311, 6.583], [6.235, 7.873, 10.884], [3.58, 2.598, 6.097], [9.428, 1.011, 6.016], [6.324, 2.262, 3.974], [7.855, 0.363, 0.21], [10.93, 4.305, 6.911]], "Ti": [[9.327, 1.951, 2.971], [8.404, 7.729, 2.584], [9.345, 9.028, 6.99], [6.252, 8.027, 7.761], [8.995, 6.758, 8.74], [5.867, 4.741, 6.702], [6.663, 10.902, 7.462], [7.025, 9.497, 4.394], [3.367, 6.316, 10.218], [4.244, 10.743, 4.102], [5.632, 4.651, 1.458], [1.807, 9.548, 6.144], [4.366, 7.437, 3.331], [0.371, 1.173, 0.259]]}}, "structure_relaxed_by_dft": {"cubic_cell_side_angstrom": 10.919, "positions_angstrom": {"O": [[7.137, 9.525, 0.02], [5.033, 6.06, 10.888], [10.59, 1.438, 4.483], [10.258, 2.504, 6.876], [3.997, 4.54, 6.219], [5.999, 3.67, 8.154], [4.875, 8.368, 1.187], [4.265, 3.545, 1.451], [9.707, 5.602, 9.935], [8.205, 1.955, 4.568], [0.861, 6.731, 3.555], [10.064, 8.331, 2.141], [4.208, 0.927, 5.697], [1.565, 5.232, 6.266], [4.057, 2.308, 10.177], [7.451, 7.013, 1.157], [5.198, 6.016, 2.663], [9.919, 8.161, 8.526], [1.961, 7.905, 6.779], [5.306, 6.525, 6.998], [2.764, 8.122, 2.527], [1.358, 9.786, 1.389], [5.235, 0.757, 8.476], [2.526, 10.534, 7.611], [3.606, 10.752, 10.606], [1.453, 0.945, 9.772], [7.944, 1.236, 1.987], [5.625, 3.043, 5.493], [3.683, 6.832, 4.831], [9.12, 6.147, 3.394], [0.707, 9.482, 4.485], [4.623, 1.825, 3.139], [7.575, 7.621, 4.381], [9.51, 5.473, 7.276], [5.879, 1.154, 0.511], [2.43, 0.503, 3.838], [7.948, 7.409, 6.959], [10.205, 4.816, 5.046], [9.58, 3.615, 2.656], [5.848, 9.379, 6.485], [9.674, 0.214, 0.032], [6.195, 0.287, 4.274], [10.882, 5.53, 1.273], [8.386, 10.132, 5.55], [6.494, 3.814, 10.865], [1.941, 2.632, 5.211], [0.61, 4.286, 8.63], [2.113, 5.023, 10.775], [2.98, 2.392, 7.818], [6.622, 3.656, 2.767], [7.635, 9.661, 8.181], [7.782, 9.49, 2.736], [5.26, 8.97, 3.814], [2.672, 7.895, 10.577], [7.784, 1.278, 6.997], [5.22, 8.401, 9.208], [2.144, 1.683, 1.457], [1.342, 3.787, 3.073], [10.015, 7.762, 5.764], [7.618, 1.463, 9.688], [7.339, 5.076, 5.714], [3.265, 9.526, 5.161], [7.249, 6.99, 9.319], [3.23, 6.057, 8.442], [10.813, 1.118, 2.201], [4.039, 10.653, 2.12], [10.767, 2.816, 0.059], [10.494, 10.52, 6.831]], "Ta": [[1.326, 1.857, 3.38], [4.077, 1.554, 1.204], [0.278, 4.577, 10.538], [10.884, 5.095, 3.088], [3.15, 9.293, 0.859], [5.972, 2.496, 9.694], [0.834, 8.547, 2.926], [3.144, 0.78, 8.905], [8.788, 6.298, 5.361], [3.056, 6.339, 6.555], [6.191, 7.814, 10.817], [3.556, 2.613, 6.077], [9.409, 0.997, 6.033], [6.34, 2.264, 3.958], [7.784, 0.339, 0.297], [0.018, 4.274, 6.858]], "Ti": [[9.293, 1.951, 2.993], [8.387, 7.705, 2.539], [9.33, 8.967, 6.961], [6.239, 8.02, 7.708], [8.954, 6.675, 8.706], [5.851, 4.717, 6.665], [6.579, 10.865, 7.4], [7.03, 9.475, 4.344], [3.322, 6.234, 10.193], [4.238, 10.734, 4.094], [5.621, 4.639, 1.461], [1.819, 9.56, 6.121], [4.366, 7.451, 3.288], [0.368, 1.073, 0.319]]}}, "run_times": ["melt and quench on the learned potential PET-MAD-S 1.6 (with VASP's single points, to correct its pressure), 6 runs (98 to 101 atoms): 5,192 to 10,339 s each on 4 vCPUs (AMD EPYC).", "r²SCAN+rVV10 relaxation in VASP, 6 runs (98 to 101 atoms): 1,023 to 1,956 s each on 16 vCPUs (AMD EPYC).", "r²SCAN response to a field in VASP, 4 runs (98 to 101 atoms): 1,906 to 3,071 s each on 16 vCPUs (AMD EPYC).", "r²SCAN+rVV10 force constants in VASP, 4 runs (98 to 101 atoms): 515 to 1,250 s each on 16 vCPUs (AMD EPYC).", "r²SCAN+rVV10 elastic constants in VASP, 6 runs (98 to 101 atoms): 950 to 1,546 s each on 16 vCPUs (AMD EPYC).", "HSE06 levels in VASP, 4 runs (98 to 101 atoms): 193 to 341 s each on 16 vCPUs (AMD EPYC, Intel Xeon).", "r²SCAN optical spectrum in VASP, 4 runs (98 to 101 atoms): 509 to 967 s each on 16 vCPUs (AMD EPYC, Intel Xeon).", "r²SCAN response to a field in VASP (again, by damped steps, as the Born charges had missed their sum rule) (98 atoms): 3,509 s on 16 vCPUs (AMD EPYC)."]}